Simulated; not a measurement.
{"series": "Ions by the loss of F from fluoropropenes, in the gas", "what_changes": "the number and places of the fluorines", "about": "These values are gathered from the members' own records, and the series may have further members that aren't given here. A pair of members is compared in the methods that have both. The methods disagree on it if two put it in opposite orders, each by more than any stated margin, and it's otherwise too close to tell if one is within that margin. Signs are counted likewise. A percentage is null where the mean size is within the margin. Agreement between methods doesn't show that they're right.", "quantities": [{"quantity": "the threshold at 0 K of dissociative attachment, with the electron on what is lost, in eV", "methods_and_checks": ["A threshold is the least energy that an electron has to bring for the parts at rest, with no barrier or resonance calculated, and a negative one means that the step gives out energy. Single points in PySCF, in a triple-zeta basis with diffuse functions (quadruple zeta for CCSD(T)), on ωB97X-D3(BJ) structures, with a shared spin–orbit shift and, unless the value is vertical, zero-point energy. A member may never have been made. Each ion has the lowest form that any start reached. Other isomers weren't searched for, and may lie lower. Thresholds of attachment aren't checked against measurements."], "members": [{"member": "e⁻ + CH3CF=CH2 → CH3CCH2 + F⁻", "ωB97M-V": 2.04, "PBE0-D3(BJ)": 2.0, "r²SCAN-D4": 1.89, "B2GP-PLYP-D3(BJ)": 1.91, "CCSD(T)": 1.96}, {"member": "e⁻ + CH2FCH=CH2 → allyl + F⁻", "ωB97M-V": 0.83, "PBE0-D3(BJ)": 0.78, "r²SCAN-D4": 0.63, "B2GP-PLYP-D3(BJ)": 0.73, "CCSD(T)": 0.8}, {"member": "e⁻ + CF3CF=CH2 → CF3CCH2 + F⁻", "ωB97M-V": 2.0, "PBE0-D3(BJ)": 1.96, "r²SCAN-D4": 1.85, "B2GP-PLYP-D3(BJ)": 1.86, "CCSD(T)": 1.91}, {"member": "e⁻ + CF3CF=CH2 → CH2CFCF2 + F⁻", "ωB97M-V": 1.67, "PBE0-D3(BJ)": 1.54, "r²SCAN-D4": 1.47, "B2GP-PLYP-D3(BJ)": 1.59, "CCSD(T)": 1.72}, {"member": "e⁻ + CF3CH=CHF → CF3CHCH + F⁻", "ωB97M-V": 2.05, "PBE0-D3(BJ)": 2.05, "r²SCAN-D4": 1.92, "B2GP-PLYP-D3(BJ)": 1.92, "CCSD(T)": 1.95}, {"member": "e⁻ + CF3CH=CHF → CHFCHCF2 + F⁻", "ωB97M-V": 1.63, "PBE0-D3(BJ)": 1.51, "r²SCAN-D4": 1.44, "B2GP-PLYP-D3(BJ)": 1.57, "CCSD(T)": 1.69}, {"member": "e⁻ + CF3CH=CF2 → CF2CHCF2 + F⁻", "ωB97M-V": 1.69, "PBE0-D3(BJ)": 1.57, "r²SCAN-D4": 1.51, "B2GP-PLYP-D3(BJ)": 1.63, "CCSD(T)": 1.76}, {"member": "e⁻ + CF3CH=CF2 → CF3CHCF + F⁻", "ωB97M-V": 2.21, "PBE0-D3(BJ)": 2.18, "r²SCAN-D4": 2.09, "B2GP-PLYP-D3(BJ)": 2.06, "CCSD(T)": 2.11}, {"member": "e⁻ + CF3CF=CHF → CF3CCHF + F⁻", "ωB97M-V": 1.93, "PBE0-D3(BJ)": 1.9, "r²SCAN-D4": 1.78, "B2GP-PLYP-D3(BJ)": 1.8, "CCSD(T)": 1.85}, {"member": "e⁻ + CF3CF=CHF → CF3CFCH + F⁻", "ωB97M-V": 1.94, "PBE0-D3(BJ)": 1.94, "r²SCAN-D4": 1.81, "B2GP-PLYP-D3(BJ)": 1.82, "CCSD(T)": 1.85}, {"member": "e⁻ + CF3CF=CHF → CHFCFCF2 + F⁻", "ωB97M-V": 1.7, "PBE0-D3(BJ)": 1.58, "r²SCAN-D4": 1.52, "B2GP-PLYP-D3(BJ)": 1.64, "CCSD(T)": 1.76}, {"member": "e⁻ + C3F6 → CF2CFCF2 + F⁻", "ωB97M-V": 1.71, "PBE0-D3(BJ)": 1.58, "r²SCAN-D4": 1.53, "B2GP-PLYP-D3(BJ)": 1.64, "CCSD(T)": 1.77}, {"member": "e⁻ + C3F6 → CF3CCF2 + F⁻", "ωB97M-V": 1.83, "PBE0-D3(BJ)": 1.79, "r²SCAN-D4": 1.67, "B2GP-PLYP-D3(BJ)": 1.69, "CCSD(T)": 1.76}, {"member": "e⁻ + C3F6 → CF3CFCF + F⁻", "ωB97M-V": 2.15, "PBE0-D3(BJ)": 2.11, "r²SCAN-D4": 2.01, "B2GP-PLYP-D3(BJ)": 2.0, "CCSD(T)": 2.05}], "agreement": {"margin": 0.05, "all methods": {"on_each_member's_sign": {"agree": 14, "disagree": 0}, "on_each_pair's_order": {"agree": 75, "disagree": 0, "too_close_to_tell": 16}}, "PBE0-D3(BJ) against ωB97M-V": {"on_each_member's_sign": {"agree": 14, "disagree": 0}, "on_each_pair's_order": {"agree": 79, "disagree": 0, "too_close_to_tell": 12}, "mean_difference": -0.0636, "mean_absolute_difference_as_percent_of_the_mean_size": 3.5, "mean_absolute_difference_in_changes_between_members_as_percent_of_their_mean_size": 15.7}, "r²SCAN-D4 against ωB97M-V": {"on_each_member's_sign": {"agree": 14, "disagree": 0}, "on_each_pair's_order": {"agree": 79, "disagree": 0, "too_close_to_tell": 12}, "mean_difference": -0.161, "mean_absolute_difference_as_percent_of_the_mean_size": 8.9, "mean_absolute_difference_in_changes_between_members_as_percent_of_their_mean_size": 9.1}, "B2GP-PLYP-D3(BJ) against ωB97M-V": {"on_each_member's_sign": {"agree": 14, "disagree": 0}, "on_each_pair's_order": {"agree": 77, "disagree": 0, "too_close_to_tell": 14}, "mean_difference": -0.109, "mean_absolute_difference_as_percent_of_the_mean_size": 6.0, "mean_absolute_difference_in_changes_between_members_as_percent_of_their_mean_size": 11.7}, "CCSD(T) against ωB97M-V": {"on_each_member's_sign": {"agree": 14, "disagree": 0}, "on_each_pair's_order": {"agree": 76, "disagree": 0, "too_close_to_tell": 15}, "mean_difference": -0.0314, "mean_absolute_difference_as_percent_of_the_mean_size": 4.1, "mean_absolute_difference_in_changes_between_members_as_percent_of_their_mean_size": 23.0}}}, {"quantity": "the threshold at 0 K of dissociative ionisation, in eV", "methods_and_checks": ["A threshold is the least energy that an electron has to bring for the parts at rest, with no barrier or resonance calculated, and a negative one means that the step gives out energy. Single points in PySCF, in a triple-zeta basis with diffuse functions (quadruple zeta for CCSD(T)), on ωB97X-D3(BJ) structures, with a shared spin–orbit shift and, unless the value is vertical, zero-point energy. A member may never have been made. Each ion has the lowest form that any start reached. Other isomers weren't searched for, and may lie lower. The check that follows covers only the members that are marked as within it. On 16 measured thresholds of dissociative ionisation (of halomethanes, three hydrides and three carbonyls), ωB97M-V is off by a mean of 0.25 eV (2.1%), which passes the limit of 3% that was set beforehand, as do its trends."], "members": [{"member": "e⁻ + CH3CF=CH2 → CH3CCH2⁺ + F + 2 e⁻", "note": "It's within the check.", "ωB97M-V": 12.72, "r²SCAN-D4": 12.72, "B2GP-PLYP-D3(BJ)": 12.73, "CCSD(T)": 12.87}, {"member": "e⁻ + CH2FCH=CH2 → allyl⁺ + F + 2 e⁻", "note": "It's within the check.", "ωB97M-V": 12.18, "PBE0-D3(BJ)": 12.19, "r²SCAN-D4": 12.22, "B2GP-PLYP-D3(BJ)": 12.06, "CCSD(T)": 12.23}, {"member": "e⁻ + CF3CF=CH2 → CF3CCH2⁺ + F + 2 e⁻", "note": "It's within the check.", "ωB97M-V": 14.43, "PBE0-D3(BJ)": 14.47, "r²SCAN-D4": 14.44, "B2GP-PLYP-D3(BJ)": 14.47, "CCSD(T)": 14.56}, {"member": "e⁻ + CF3CF=CH2 → CH2CFCF2⁺ + F + 2 e⁻", "note": "It's within the check.", "ωB97M-V": 13.01, "PBE0-D3(BJ)": 12.89, "r²SCAN-D4": 12.9, "B2GP-PLYP-D3(BJ)": 12.95, "CCSD(T)": 13.14}, {"member": "e⁻ + CF3CH=CHF → CF3CHCH⁺ + F + 2 e⁻", "note": "It's within the check.", "ωB97M-V": 14.52, "PBE0-D3(BJ)": 14.58, "r²SCAN-D4": 14.51, "B2GP-PLYP-D3(BJ)": 14.54, "CCSD(T)": 14.6}, {"member": "e⁻ + CF3CH=CHF → CHFCHCF2⁺ + F + 2 e⁻", "note": "It's within the check.", "ωB97M-V": 12.48, "PBE0-D3(BJ)": 12.35, "r²SCAN-D4": 12.35, "B2GP-PLYP-D3(BJ)": 12.41, "CCSD(T)": 12.64}, {"member": "e⁻ + CF3CH=CF2 → CF2CHCF2⁺ + F + 2 e⁻", "note": "It's within the check.", "ωB97M-V": 12.39, "PBE0-D3(BJ)": 12.26, "r²SCAN-D4": 12.24, "B2GP-PLYP-D3(BJ)": 12.33, "CCSD(T)": 12.55}, {"member": "e⁻ + CF3CH=CF2 → CF3CHCF⁺ (rearranged) + F + 2 e⁻", "note": "CF3CHCF⁺ has 1 stretched or broken C–F bond (2.83 Å) and 1 new C–F contact at a bonding distance (1.27 Å). So this value isn't comparable with an intact ion's.", "ωB97M-V": 12.39, "PBE0-D3(BJ)": 12.26, "r²SCAN-D4": 12.24, "B2GP-PLYP-D3(BJ)": 12.33, "CCSD(T)": 12.55}, {"member": "e⁻ + CF3CF=CHF → CF3CCHF⁺ (rearranged) + F + 2 e⁻", "note": "CF3CCHF⁺ has 1 stretched or broken C–F bond (2.33 Å) and 1 new C–F contact at a bonding distance (1.31 Å). So this value isn't comparable with an intact ion's."}, {"member": "e⁻ + CF3CF=CHF → CF3CFCH⁺ (rearranged) + F + 2 e⁻", "note": "CF3CFCH⁺ has 1 stretched or broken C–F bond (2.82 Å) and 1 new C–F contact at a bonding distance (1.28 Å). So this value isn't comparable with an intact ion's."}, {"member": "e⁻ + CF3CF=CHF → CHFCFCF2⁺ + F + 2 e⁻", "note": "It's within the check."}, {"member": "e⁻ + C3F6 → CF2CFCF2⁺ + F + 2 e⁻", "note": "It's within the check.", "ωB97M-V": 12.78, "PBE0-D3(BJ)": 12.63, "r²SCAN-D4": 12.59, "B2GP-PLYP-D3(BJ)": 12.73, "CCSD(T)": 12.96}, {"member": "e⁻ + C3F6 → CF3CCF2⁺ (rearranged) + F + 2 e⁻", "note": "CF3CCF2⁺ has 1 stretched or broken C–F bond (2.33 Å) and 1 new C–F contact at a bonding distance (1.32 Å). So this value isn't comparable with an intact ion's.", "ωB97M-V": 12.78, "PBE0-D3(BJ)": 12.63, "r²SCAN-D4": 12.59, "B2GP-PLYP-D3(BJ)": 12.73, "CCSD(T)": 12.96}, {"member": "e⁻ + C3F6 → CF3CFCF⁺ (rearranged) + F + 2 e⁻", "note": "CF3CFCF⁺ has 1 stretched or broken C–F bond (2.84 Å) and 1 new C–F contact at a bonding distance (1.27 Å). So this value isn't comparable with an intact ion's.", "ωB97M-V": 12.78, "PBE0-D3(BJ)": 12.63, "r²SCAN-D4": 12.59, "B2GP-PLYP-D3(BJ)": 12.73, "CCSD(T)": 12.96}]}, {"quantity": "the threshold at 0 K of dissociative attachment, with the electron on what remains, in eV", "methods_and_checks": ["A threshold is the least energy that an electron has to bring for the parts at rest, with no barrier or resonance calculated, and a negative one means that the step gives out energy. Single points in PySCF, in a triple-zeta basis with diffuse functions (quadruple zeta for CCSD(T)), on ωB97X-D3(BJ) structures, with a shared spin–orbit shift and, unless the value is vertical, zero-point energy. A member may never have been made. Each ion has the lowest form that any start reached. Other isomers weren't searched for, and may lie lower. Thresholds of attachment aren't checked against measurements."], "members": [{"member": "e⁻ + CH3CF=CH2 → CH3CCH2⁻ + F", "ωB97M-V": 4.73, "PBE0-D3(BJ)": 4.76, "r²SCAN-D4": 4.76, "B2GP-PLYP-D3(BJ)": 4.69, "CCSD(T)": 4.65}, {"member": "e⁻ + CH2FCH=CH2 → allyl⁻ + F", "ωB97M-V": 3.68, "PBE0-D3(BJ)": 3.6, "r²SCAN-D4": 3.58, "B2GP-PLYP-D3(BJ)": 3.62, "CCSD(T)": 3.67}, {"member": "e⁻ + CF3CF=CH2 → CF3CCH2⁻ + F", "ωB97M-V": 3.37, "PBE0-D3(BJ)": 3.44, "r²SCAN-D4": 3.43, "B2GP-PLYP-D3(BJ)": 3.34, "CCSD(T)": 3.34}, {"member": "e⁻ + CF3CF=CH2 → CH2CFCF2⁻ + F", "ωB97M-V": 3.82, "PBE0-D3(BJ)": 3.83, "r²SCAN-D4": 3.81, "B2GP-PLYP-D3(BJ)": 3.79, "CCSD(T)": 3.86}, {"member": "e⁻ + CF3CH=CHF → CF3CHCH⁻ + F", "ωB97M-V": 3.71, "PBE0-D3(BJ)": 3.81, "r²SCAN-D4": 3.79, "B2GP-PLYP-D3(BJ)": 3.72, "CCSD(T)": 3.69}, {"member": "e⁻ + CF3CH=CHF → CHFCHCF2⁻ + F", "ωB97M-V": 4.11, "PBE0-D3(BJ)": 4.12, "r²SCAN-D4": 4.1, "B2GP-PLYP-D3(BJ)": 4.08, "CCSD(T)": 4.11}, {"member": "e⁻ + CF3CH=CF2 → CF2CHCF2⁻ + F", "ωB97M-V": 4.06, "PBE0-D3(BJ)": 4.08, "r²SCAN-D4": 4.08, "B2GP-PLYP-D3(BJ)": 4.02, "CCSD(T)": 4.05}, {"member": "e⁻ + CF3CH=CF2 → CF3CHCF⁻ + F", "ωB97M-V": 3.08, "PBE0-D3(BJ)": 3.24, "r²SCAN-D4": 3.23, "B2GP-PLYP-D3(BJ)": 3.09, "CCSD(T)": 3.08}, {"member": "e⁻ + CF3CF=CHF → CF3CCHF⁻ + F", "ωB97M-V": 2.54, "PBE0-D3(BJ)": 2.62, "r²SCAN-D4": 2.58, "B2GP-PLYP-D3(BJ)": 2.5, "CCSD(T)": 2.52}, {"member": "e⁻ + CF3CF=CHF → CF3CFCH⁻ + F", "ωB97M-V": 2.93, "PBE0-D3(BJ)": 3.04, "r²SCAN-D4": 2.99, "B2GP-PLYP-D3(BJ)": 2.92, "CCSD(T)": 2.91}, {"member": "e⁻ + CF3CF=CHF → CHFCFCF2⁻ + F", "ωB97M-V": 3.66, "PBE0-D3(BJ)": 3.7, "r²SCAN-D4": 3.69, "B2GP-PLYP-D3(BJ)": 3.63, "CCSD(T)": 3.68}, {"member": "e⁻ + C3F6 → CF2CFCF2⁻ + F", "ωB97M-V": 3.61, "PBE0-D3(BJ)": 3.64, "r²SCAN-D4": 3.64, "B2GP-PLYP-D3(BJ)": 3.57, "CCSD(T)": 3.61}, {"member": "e⁻ + C3F6 → CF3CCF2⁻ + F", "ωB97M-V": 2.11, "PBE0-D3(BJ)": 2.2, "r²SCAN-D4": 2.15, "B2GP-PLYP-D3(BJ)": 2.06, "CCSD(T)": 2.08}, {"member": "e⁻ + C3F6 → CF3CFCF⁻ + F", "ωB97M-V": 2.63, "PBE0-D3(BJ)": 2.78, "r²SCAN-D4": 2.76, "B2GP-PLYP-D3(BJ)": 2.62, "CCSD(T)": 2.61}], "agreement": {"margin": 0.05, "all methods": {"on_each_member's_sign": {"agree": 14, "disagree": 0}, "on_each_pair's_order": {"agree": 84, "disagree": 1, "too_close_to_tell": 6}}, "PBE0-D3(BJ) against ωB97M-V": {"on_each_member's_sign": {"agree": 14, "disagree": 0}, "on_each_pair's_order": {"agree": 84, "disagree": 0, "too_close_to_tell": 7}, "mean_difference": 0.0586, "mean_absolute_difference_as_percent_of_the_mean_size": 2.0, "mean_absolute_difference_in_changes_between_members_as_percent_of_their_mean_size": 8.9}, "r²SCAN-D4 against ωB97M-V": {"on_each_member's_sign": {"agree": 14, "disagree": 0}, "on_each_pair's_order": {"agree": 84, "disagree": 1, "too_close_to_tell": 6}, "mean_difference": 0.0393, "mean_absolute_difference_as_percent_of_the_mean_size": 1.6, "mean_absolute_difference_in_changes_between_members_as_percent_of_their_mean_size": 8.1}, "B2GP-PLYP-D3(BJ) against ωB97M-V": {"on_each_member's_sign": {"agree": 14, "disagree": 0}, "on_each_pair's_order": {"agree": 85, "disagree": 0, "too_close_to_tell": 6}, "mean_difference": -0.0279, "mean_absolute_difference_as_percent_of_the_mean_size": 0.9, "mean_absolute_difference_in_changes_between_members_as_percent_of_their_mean_size": 2.9}, "CCSD(T) against ωB97M-V": {"on_each_member's_sign": {"agree": 14, "disagree": 0}, "on_each_pair's_order": {"agree": 86, "disagree": 0, "too_close_to_tell": 5}, "mean_difference": -0.0129, "mean_absolute_difference_as_percent_of_the_mean_size": 0.6, "mean_absolute_difference_in_changes_between_members_as_percent_of_their_mean_size": 3.6}}}]}